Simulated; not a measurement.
{"formula": "BaSrGeS4", "space_group": "P2_1/m", "property": "dielectric response", "method": {"name": "r²SCAN perturbation theory for the field, and r²SCAN+rVV10 finite displacements for the vibrations, at 0 K", "program": "dft", "known_error": "In our tests against measurements, in r²SCAN, electronic permittivities of main-group and closed-shell compounds were typically 4% too high (65 crystals)."}, "notes": ["The indices and the reflectance, at normal incidence, hold well below the gap and above the vibrations, and the polarisability is by Clausius and Mossotti's relation. A single permittivity is a mean over directions, and the single index and the reflectance follow from the mean electronic permittivity. The principal indices are listed lowest first, and the birefringence is their spread.", "Tensors have x along a and y in the plane of a and b, and a Born tensor is that of the atom at its site's listed position, with a row for each direction of the field. An element's sites are numbered in the structure's order.", "The listed frequencies are harmonic, at Γ and transverse, with each degenerate set given once, and a negative one is imaginary. Stability away from Γ wasn't calculated.", "The remaining notes are on the crystal's structure and ground state.", "The gap in r²SCAN+rVV10 is typically 20 to 30% too narrow, by our tests."], "caution": "Some of these results are doubtful; see the notes after them.", "values": {"static_permittivity": null, "electronic_permittivity": 4.63, "ionic_permittivity": null, "refractive_index": 2.15, "principal_refractive_indices": [2.133, 2.155, 2.165], "birefringence": 0.032, "reflectance_below_the_gap": 0.133, "electronic_polarisability_Å3_per_formula_unit": 24.0, "static_permittivity_tensor": null, "electronic_permittivity_tensor": [[4.57, 0, -0.05], [0, 4.64, 0], [-0.05, 0, 4.66]], "born_charges_e": [{"site": "Ba", "mean": 2.84, "tensor": [[2.54, 0, 0.13], [0, 2.6, 0], [-0.11, 0, 3.38]]}, {"site": "Sr", "mean": 2.38, "tensor": [[2.7, 0, -0.3], [0, 2.34, 0], [-0.03, 0, 2.12]]}, {"site": "Ge", "mean": 2.54, "tensor": [[2.54, 0, -0.06], [0, 2.41, 0], [0, 0, 2.68]]}, {"site": "S1", "mean": -1.99, "tensor": [[-1.75, 0, -0.39], [0, -1.53, 0], [-0.52, 0, -2.67]]}, {"site": "S2", "mean": -2.07, "tensor": [[-2.52, 0, 0.63], [0, -1.64, 0], [0.72, 0, -2.05]]}, {"site": "S3", "mean": -1.86, "tensor": [[-1.76, -0.01, -0.01], [-0.12, -2.09, -0.06], [-0.03, -0.01, -1.73]]}], "infrared_active_frequencies_cm-1": [-29, 66, 77, 105, 120, 134, 141, 144, 154, 176, 189, 200, 230, 256, 374, 391, 397, 416], "permittivity_that_each_adds": null, "other_optical_frequencies_cm-1": [51, 60, 77, 83, 87, 90, 104, 113, 123, 143, 148, 161, 193, 198, 198, 241, 251, 378, 392, 392, 409], "highest_polar_longitudinal_frequency_cm-1": 439}, "structure": {"cell": {"a": 6.724, "b": 6.733, "c": 8.546, "beta": 108.42}, "sites": [["Ba", "2e", 0.2244, 0.25, 0.4287], ["Sr", "2e", 0.2756, 0.25, 0.9479], ["Ge", "2e", 0.7166, 0.25, 0.8045], ["S", "2e", 0.898, 0.25, 0.0686], ["S", "2e", 0.9101, 0.25, 0.6371], ["S", "4f", 0.4998, 0.0051, 0.2503]], "relaxed_in": "r²SCAN+rVV10", "starting_structure": "a calculated one from the Alexandria database"}, "ground_state": {"method": "r²SCAN+rVV10", "program": "dft", "energy_above_hull_meV_per_atom": 0, "magnetic_order": "none"}, "notes_on_the_results": {"notes": ["The static permittivity is too unsure to count as a result. A vibration at Γ is imaginary, at 29i cm⁻¹, so in r²SCAN+rVV10 the crystal would distort, unless zero-point motion or heat holds it. The ions' response holds only at a minimum. Moving the atoms along the vibration at 29i cm⁻¹ would lower the space group to P2_1. From the electrons and the real vibrations alone, the static permittivity would be 8.14 along b, and from 9.50 to 10.1 in the plane of a and c, with a mean of 9.25. That leaves out a polar vibration that came out imaginary or at zero, so a real crystal's value may be far higher for a field along that vibration's dipole.", "The lowest optical vibration's kinetic energy is 67% S and 28% Sr, and the highest one's 69% S and 30% Ge.", "By site, the lowest vibration's kinetic energy is 55% S1 and 28% Sr.", "The structure's symmetry forbids piezoelectricity."]}, "run_times": {"this_property": ["r²SCAN+rVV10 finite-difference Γ-point phonons with their ground state (14 atoms, 48 k-points): 1.7 min on 16 vCPUs (AMD EPYC).", "r²SCAN DFPT permittivity and Born charges with their ground state (14 atoms, 48 k-points, further k-points of its own for the field's response): 23 s on 16 vCPUs (AMD EPYC).", "Together these used 33 vCPU-minutes."]}}